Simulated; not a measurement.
{"formula": "Cu2MgSnSe4", "space_group": "P-42m", "property": "Raman spectrum", "method": {"name": "harmonic modes at Γ, from force constants by perturbation theory in r²SCAN", "program": "The DFT code, with our own scripts for the modes and their symmetries", "known_error": "In our tests on 8 metals, half of 23 measured Raman lines were met within 2.1%, but three were 13 to 15% off."}, "notes": ["Only a few kinds of bond are examined in naming a mode's motion, so it may also stretch others.", "The lines' areas aren't calculated.", "The k-points can move a metal's low modes far: in our tests a denser mesh raised one by half in one metal, and made a large imaginary one real in another.", "The values leave out spin–orbit coupling.", "The remaining notes are on the crystal's structure and ground state.", "r²SCAN puts Cu's and Ag's filled d levels too high, so such a compound's gap is typically 0.6 to 1.1 eV too narrow, and can close."], "caution": "Some of these results are doubtful; see the notes after them.", "values": {"lines_allowed_by_symmetry": 13, "strongest_line_cm-1": null, "strongest_line_percent_of_area": null, "strongest_line_efficiency_1e-9_per_cm_per_sr": null, "total_efficiency_1e-9_per_cm_per_sr": null, "lines": [{"frequency_cm-1": 59, "symmetry": "E", "kinetic_energy_and_motion": "Se 41%, Cu 33%, Sn 22%"}, {"frequency_cm-1": 68, "symmetry": "B2", "kinetic_energy_and_motion": "Se 57%, Sn 29%"}, {"frequency_cm-1": 73, "symmetry": "E", "kinetic_energy_and_motion": "Se 47%, Cu 38%"}, {"frequency_cm-1": 139, "symmetry": "B2", "kinetic_energy_and_motion": "Cu 77%, Se 19%; stretches Cu–Se"}, {"frequency_cm-1": 157, "symmetry": "E", "kinetic_energy_and_motion": "Cu 62%, Se 32%; stretches Cu–Se"}, {"frequency_cm-1": 176, "symmetry": "A1", "kinetic_energy_and_motion": "Se 100%"}, {"frequency_cm-1": 180, "symmetry": "E", "kinetic_energy_and_motion": "Se 54%, Cu 45%; stretches Cu–Se"}, {"frequency_cm-1": 181, "symmetry": "B1", "kinetic_energy_and_motion": "Se 100%; stretches Cu–Se"}, {"frequency_cm-1": 185, "symmetry": "A1", "kinetic_energy_and_motion": "Se 100%"}, {"frequency_cm-1": 212, "symmetry": "E", "kinetic_energy_and_motion": "Se 55%, Sn 45%"}, {"frequency_cm-1": 212, "symmetry": "B2", "kinetic_energy_and_motion": "Se 52%, Sn 47%"}, {"frequency_cm-1": 279, "symmetry": "E", "kinetic_energy_and_motion": "Mg 80%, Se 19%; stretches Mg–Se"}, {"frequency_cm-1": 305, "symmetry": "B2", "kinetic_energy_and_motion": "Mg 80%, Se 18%; stretches Mg–Se"}], "optical_modes_by_where_symmetry_allows_them": {"Raman": "2A1 + B1", "Raman and infrared": "4B2 + 6E", "neither Raman nor infrared": "2A2"}}, "structure": {"cell": {"a": 5.795, "c": 5.714}, "sites": [["Cu", "2e", 0.5, 0, 0], ["Mg", "1b", 0.5, 0.5, 0.5], ["Sn", "1c", 0, 0, 0.5], ["Se", "4n", 0.2518, 0.2518, 0.2259]], "relaxed_in": "r²SCAN", "starting_structure": "a calculated one from the Open Quantum Materials Database"}, "ground_state": {"method": "r²SCAN", "program": "dft", "energy_above_hull_meV_per_atom": 25, "magnetic_order": "none"}, "notes_on_the_results": {"notes": ["In r²SCAN the crystal has no gap, so any laser would be in resonance.", "A separate calculation of its harmonic spectrum, by frozen waves, found no imaginary mode at its own wavevectors."]}, "run_times": {"this_property": ["r²SCAN DFPT Γ-point phonons with their ground state (8 atoms, 432 k-points): 14 min on 16 vCPUs (Intel Xeon)."]}}